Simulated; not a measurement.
{"formula": "Eu3Si2As4", "space_group": "P2_1/c", "property": "magnetic ground state among collinear orders", "method": {"name": "r²SCAN+rVV10", "program": "dft", "known_error": "On compounds whose moments are Eu's in our tests, it told rightly whether a magnet has a net moment or is an antiferromagnet in 40 of 65, gave a net moment to 25 of the 51 antiferromagnets, and gave moments to all 6 that have no magnetic order. Its competing phases and elements may have used any of our builds. Put on one zero, their energies agreed within 0.13 meV per atom in nine of ten, but about one magnetic run in fifty ended in another state."}, "notes": ["The moments are spins alone, and a site's is that within a sphere whose radius is about 0.4 of its atom's shortest bond.", "A label such as Eu1 counts that element's sites, in the structure's order.", "The polarisation is averaged over about 0.1 eV.", "r²SCAN can make the volume of a compound of divalent Eu 5% too small."], "caution": "Some of these results are doubtful; see the notes after them.", "structure": {"cell": {"a": 7.388, "b": 17.722, "c": 7.249, "beta": 111.31}, "sites": [["Eu", "4e", 0.2267, 0.185, 0.0116], ["Eu", "4e", 0.2514, 0.064, 0.509], ["Eu", "4e", 0.2582, 0.5584, 0.4999], ["Si", "4e", 0.2098, 0.6291, 0.0325], ["Si", "4e", 0.3127, 0.7401, 0.9218], ["As", "4e", 0.01, 0.5619, 0.7544], ["As", "4e", 0.0371, 0.6878, 0.2268], ["As", "4e", 0.4943, 0.567, 0.2381], ["As", "4e", 0.4967, 0.6962, 0.7281]], "relaxed_in": "r²SCAN+rVV10", "starting_structure": "a calculated one from the Materials Project"}, "values": {"magnetic_order": "ferromagnetic", "kind_of_order_is_decided_in_this_method": true, "net_moment_μB_per_formula_unit": 20.97, "magnetisation_T": 1.11, "site_moments_μB": {"Eu1": 6.8, "Eu2": 6.77, "Eu3": 6.78, "As1": -0.05, "As3": -0.05}, "spin_polarisation_at_fermi_level_percent": 85, "list_of_orders": [{"order": "parallel spins", "energy_meV_per_magnetic_atom": 0}, {"order": "spins opposed in none of the Eu2–Eu3 pairs at 4.05 Å, none of the Eu3–Eu3 pairs at 4.13 Å, none of the Eu1–Eu2 pairs at 4.14 Å, none of the Eu1–Eu3 pairs at 4.20 Å and all of the Eu1–Eu1 pairs at 4.30 Å", "energy_meV_per_magnetic_atom": 4.2}, {"order": "spins opposed in none of the Eu2–Eu3 pairs at 4.05 Å, none of the Eu3–Eu3 pairs at 4.13 Å, half of the Eu1–Eu2 pairs at 4.14 Å, half of the Eu1–Eu3 pairs at 4.20 Å and none of the Eu1–Eu1 pairs at 4.30 Å", "energy_meV_per_magnetic_atom": 6.5}, {"order": "spins opposed in all of the Eu2–Eu3 pairs at 4.05 Å, all of the Eu3–Eu3 pairs at 4.13 Å, none of the Eu1–Eu2 pairs at 4.14 Å, none of the Eu1–Eu3 pairs at 4.20 Å and none of the Eu1–Eu1 pairs at 4.30 Å", "energy_meV_per_magnetic_atom": 7.5}]}, "ground_state": {"method": "r²SCAN+rVV10", "program": "dft", "energy_above_hull_meV_per_atom": 0}, "notes_on_the_results": {"notes": ["By their coarse meshes of k-points, the list's energies can be several meV off.", "Learned potentials relaxed some other structures of this formula and put them higher, and DFT didn't calculate them, so one may still be lower.", "This is the lowest state found from 74 collinear starts. The list's distances and energies, per Eu, are from rougher runs with fewer k-points, on the structure relaxed from parallel spins. With the full k-points, and relaxed only where that promised a gain, the best other state lies 4.1 meV per Eu higher. The list leaves out further states, from +7.0 up.", "It isn't a half-metal: the minority spin has a gap of 0.99 eV, but the Fermi level lies 0.06 eV above it. r²SCAN puts europium's filled 4f states too high, which often closes a gap, and then makes its magnetic order and spin polarisation unreliable. In that functional the crystal's electrons nearly fill whole bands, so the real one may well be a semiconductor.", "r²SCAN+rVV10 can choose the wrong magnetic order in a metal."]}}